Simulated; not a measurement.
{"formula": "Pd2PtAg2Au2", "space_group": "C2/m", "property": "band gap", "method": {"name": "HSE06, without phonons or spin–orbit coupling", "program": "dft", "known_error": "In our tests HSE06 closed several narrow gaps, of up to 0.3 eV, and an optical one of 0.75 eV. A zero can also be false where the real crystal has a lower symmetry."}, "values": {"band_gap_eV": 0.0, "band_gap_with_spin_orbit_eV": null}, "structure": {"cell": {"a": 8.921, "b": 4.076, "c": 6.344, "beta": 98.57}, "sites": [["Pd", "4i", 0.283, 0, 0.8611], ["Pt", "2a", 0, 0, 0], ["Ag", "4i", 0.4308, 0, 0.2798], ["Au", "4i", 0.1443, 0, 0.423]], "relaxed_in": "r²SCAN", "starting_structure": "a calculated one from the Alexandria database"}, "ground_state": {"method": "r²SCAN", "program": "dft", "energy_above_hull_meV_per_atom": 39, "band_gap_eV": 0.0, "band_gap_with_spin_orbit_eV": 0.0, "magnetic_order": "none"}, "notes_on_the_results": {"notes": ["HSE06 with spin–orbit coupling wasn't run, since so plain a metal would have no gap with it either."]}, "run_times": {"this_property": ["HSE06 single point with band energies (7 atoms, 162 k-points, bands at 12 k-points): 28 s on 16 vCPUs (AMD EPYC)."]}}